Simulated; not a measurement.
{"formula": "Ti5Zn2Al", "space_group": "I4/mmm", "property": "magnetic moments under pressure", "method": {"name": "r²SCAN, from cells of slightly less and more volume with the shape and atoms relaxed, at 0 K", "program": "dft", "known_error": "In our tests of r²SCAN on three strongly magnetic metals, the net moment's fall with pressure was within 12% of the measured one in two of them, but three times too small in YFe₂, and in 29 crystals whose d ln m/d ln V was 1 or more, another meta-GGA found no magnetic order in half, and typically differed by a factor of two in the rest."}, "notes": ["The remaining notes are on the crystal's structure and ground state.", "r²SCAN can give a metal moments that are too large, or that the real one lacks, and can choose the wrong order."], "caution": "The crystal's structure or ground state is in some doubt; see the notes after the results.", "values": {"log_moment_slope_with_log_volume": 1.56, "hydrostatic_bulk_modulus_GPa": 113}, "structure": {"cell": {"a": 4, "c": 16.051}, "sites": [["Ti", "2a", 0, 0, 0], ["Ti", "8g", 0, 0.5, 0.1286], ["Zn", "4e", 0, 0, 0.2502], ["Al", "2b", 0, 0, 0.5]], "relaxed_in": "r²SCAN", "starting_structure": "a calculated one from the Alexandria database"}, "ground_state": {"method": "r²SCAN", "program": "dft", "energy_above_hull_meV_per_atom": 13, "magnetic_order": "ferrimagnetic", "kind_of_order_is_decided_in_this_method": false}, "notes_on_the_results": {"notes": ["With 2% less and more volume (steps of 0.02 in ln V), and the shape and atoms relaxed, in the same magnetic order, the pressure changes by +2.36 and −2.18 GPa, which is a bulk modulus of 113 GPa. Each 1% of volume changes a by 0.32% and c by 0.36%.", "The integral of the spin density's size, which is 0.43 μB per atom, changes by −3.09% when squeezed and by +3.14% when stretched, so d ln m/d ln V is 1.56. The net moment changes by −0.022 and +0.018 μB per formula unit.", "The remaining notes are on the crystal's structure and ground state.", "The magnetic order is undecided, since the lowest states are too close to rank with confidence."]}, "run_times": {"this_property": ["r²SCAN relaxation in a fixed cell, 5 runs (8 atoms, 675 k-points, spin-polarised): from 13 s (1 step) to 24 s (3 steps) on 16 vCPUs (AMD EPYC), summing to 90 s."]}}